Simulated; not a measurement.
{"formula": "RbPrHgTe3", "space_group": "Cmcm", "property": "band gap", "method": {"name": "HSE06, without phonons or spin–orbit coupling, but for the values that name the coupling", "program": "our DFT code", "known_error": "In our tests on six semiconductors with 4f electrons in the core, HSE06's gap was narrower than the measured one, mostly an edge of absorption, by 0.35 eV on average and by up to 0.6."}, "notes": ["Real 4f levels can lie within the gap, and absorb light below it.", "The remaining notes are on the crystal's structure and ground state.", "Pr is calculated as trivalent, with its 4f electrons held in the core, so their moment and levels are left out. Its PAW file is pslibrary's, regenerated with an added f projector that was set by agreement with VASP.", "The ground state's values with spin–orbit coupling are our DFT code's without it, plus the changes that VASP finds in r²SCAN, since our DFT code can't add it with our PAW files that hold 4f electrons in the core."], "caution": "The crystal's structure or ground state is in some doubt; see the notes after the results.", "structure": {"cell": {"a": 4.572, "b": 15.942, "c": 11.988}, "sites": [["Rb", "4c", 0, 0.2476, 0.25], ["Pr", "4a", 0, 0, 0], ["Hg", "4c", 0, 0.5405, 0.25], ["Te", "4c", 0, 0.9264, 0.25], ["Te", "8f", 0, 0.3642, 0.5534]], "relaxed_in": "r²SCAN+rVV10", "starting_structure": "a calculated one from the Alexandria database"}, "values": {"band_gap_eV": 1.62, "gap_type": "direct", "valence_top_at": "Γ", "conduction_bottom_at": "Γ", "least_direct_gap_eV": 1.62, "band_gap_with_spin_orbit_eV": 1.4, "least_direct_gap_with_spin_orbit_eV": 1.4}, "ground_state": {"method": "r²SCAN+rVV10", "program": "our DFT code", "energy_above_hull_meV_per_atom": 0, "band_gap_eV": 1.21, "band_gap_with_spin_orbit_eV": 0.98, "magnetic_order_without_4f_moments": "none"}, "notes_on_the_results": {"notes": ["The gap with spin–orbit coupling is HSE06's, less the 0.22 eV that the coupling takes from the gap in VASP's r²SCAN on this structure. That is only an estimate, and may be too wide, since VASP's band edges weren't searched for. The least direct gap with it is estimated in the same way. The coupling can't be added in our DFT code, since our PAW files with 4f electrons in the core are only scalar-relativistic.", "The remaining notes are on the crystal's structure and ground state.", "The ground state's band edges weren't searched for again with spin–orbit coupling, so its gap with that may be too wide."]}, "run_times": {"this_property": ["Our DFT code, HSE06 single point (12 atoms, 48 k-points): 1.9 min on 32 vCPUs (Intel Xeon)."]}}